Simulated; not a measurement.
{"formula": "Hg2As3Br", "space_group": "C2/c", "property": "self-trapping of a carrier as a small polaron", "of": {"carrier": "electron"}, "method": {"name": "r²SCAN+rVV10 supercell at one k-point, searched from several distortions in PBEsol, with the carrier's self-interaction avoided by taking its energy from an orbital of the distorted, neutral cell and its forces from a run with a twentieth of it", "program": "VASP 6.6.1, with our DFT code for the permittivities", "known_error": "In 34 cases in oxides and halides, of which only three were free holes, it agreed with measurement on whether a carrier traps itself."}, "notes": ["A starting distortion around a single atom was calculated for Hg, and for no other element.", "The values leave out spin–orbit coupling.", "The remaining notes are on the crystal's structure and ground state.", "Without spin–orbit coupling, a narrow gap in r²SCAN+rVV10 of a compound of Sb, Te, Hg or Tl can be too wide as well as too narrow."], "caution": "The crystal's structure or ground state is in some doubt; see the notes after the results.", "values": {"trapping_energy_eV": 0.0}, "structure": {"cell": {"a": 8.121, "b": 9.32, "c": 8.171, "beta": 99.25}, "sites": [["Hg", "8f", 0.2213, 0.1321, 0.1538], ["As", "4e", 0, 0.295, 0.25], ["As", "8f", 0.1292, 0.4387, 0.4855], ["Br", "4e", 0, 0.8653, 0.25]], "relaxed_in": "r²SCAN+rVV10", "starting_structure": "a calculated one from the Materials Project"}, "ground_state": {"method": "r²SCAN+rVV10", "program": "our DFT code", "energy_above_hull_meV_per_atom": 0, "magnetic_order": "none"}, "notes_on_the_results": {"notes": ["The supercell has 48 atoms, and its images lie 10.6 Å apart. In that cell, at one mean-value k-point, away from Γ, VASP relaxed two starting distortions with PBEsol, in which none bound the electron, and then the likeliest of them with r²SCAN+rVV10. In r²SCAN+rVV10, at that k-point, the undistorted cell's lowest empty orbital is 58% on As, 32% on Hg and 10% on Br, counting only what lies within spheres about the atoms, which would miss much of it if it is s-like.", "No self-trapped electron was found. From the likeliest starting structure it spread too far to count as localised in both functionals, even when the forces that it exerts on the atoms were artificially increased. So the trapping energy is given as 0. A large polaron, wider than the cell, isn't ruled out.", "The remaining notes are on the crystal's structure and ground state.", "Learned potentials relaxed some other structures of this formula and put them higher, and DFT didn't calculate them, so one may still be lower."]}, "run_times": {"this_property": ["Our DFT code, r²SCAN single point, 2 runs (12 atoms): 11 s (32 k-points) and 27 s (147 k-points) on 4 vCPUs (AMD EPYC).", "Our DFT code, r²SCAN single point with band energies, 3 runs (12 atoms, 32 k-points): from 8 s (bands at 55 k-points) to 11 s (bands at 72 k-points) on 16 vCPUs (AMD EPYC), summing to 28 s.", "Our DFT code, r²SCAN DFPT Γ-point phonons, permittivity and Born charges with their ground state (12 atoms, 75 k-points, further k-points of its own for the field's response): 3.1 min on 16 vCPUs (Intel Xeon)."]}}